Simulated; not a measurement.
{"formula": "Cu2HgSiTe3Se", "space_group": "Cm", "property": "point defect", "of": {"defect": "Se vacancy"}, "method": {"name": "r²SCAN+rVV10 supercell at one k-point, searched from several starting structures in PBEsol, corrected for its size, and set against HSE06's band edges", "program": "VASP 6.6.1, with our DFT code for the band edges and the permittivity, and pydefect 0.10.1 for the correction", "known_error": "Seven anion vacancies' levels were 0.6 eV from measured ones on average; formation energies were 0.5 eV off for Schottky and Frenkel pairs, nearly all in halides, and a like calculation of neutral oxygen vacancies was 0.8 eV off."}, "notes": ["The remaining notes are on the crystal's structure and ground state.", "r²SCAN+rVV10 puts Cu's and Ag's filled d levels too high, so such a compound's gap is typically 0.6 to 1.1 eV too narrow, and can close.", "With spin–orbit coupling a gap in r²SCAN+rVV10 is usually too narrow, so it needn't be nearer the real one than the gap without."], "caution": "Some of these results are doubtful; see the notes after them.", "values": {"host_band_gap_eV": 0.7, "stable_charges": null, "transition_levels": [{"charges": "0/-2", "above_valence_band_eV": null, "below_conduction_band_eV": null}], "formation_energy_with_fermi_level_at_valence_band_top_eV": {"0": 1.57, "-2": 2.83}, "formation_energy_with_fermi_level_in_mid_gap_eV": 1.57, "growth_for_these_energies": {"favours_the_defect": "most", "chemical_potentials_from_elements_at_0_K_eV": {"Se": -0.61}, "in_equilibrium_with": ["the phases into which the crystal would decompose, in its place", "solid Cu₄Si from our own calculations", "solid Cu₇Te₄ from OQMD", "solid SiSe₂ (structure by analogy)", "solid Cu₃SiTe₄ from Alexandria"]}}, "structure": {"cell": {"a": 8.51, "b": 8.543, "c": 7.121, "beta": 126.05}, "sites": [["Cu", "4b", 0, 0.2365, 0], ["Hg", "2a", 0.5011, 0, 0.4891], ["Si", "2a", 0.0069, 0, 0.4757], ["Te", "2a", 0.6368, 0, 0.2091], ["Te", "4b", 0.1328, 0.2275, 0.7585], ["Se", "2a", 0.0989, 0, 0.2275]], "relaxed_in": "r²SCAN+rVV10", "starting_structure": "a calculated one from the Open Quantum Materials Database"}, "ground_state": {"method": "r²SCAN+rVV10", "program": "our DFT code", "energy_above_hull_meV_per_atom": 23, "magnetic_order": "none"}, "notes_on_the_results": {"notes": ["Charges from +2 to −2 were calculated, in a supercell of 48 atoms whose images lie 11.1 Å apart. There, at one mean-value k-point, away from Γ, VASP relaxed 14 defect structures with PBEsol, and then, with r²SCAN+rVV10, the best at each charge that the defect held. A relaxation stops, often at its first step in the second functional, once it is predicted to gain under 4 meV more in the first or 8 meV in the second, and that gain is counted. One that runs out of steps may have up to 50 meV left. The size correction (after Kumagai and Oba) uses a static permittivity of 12.6 to 16.6 by axis, from our DFT code's perturbation theory with r²SCAN. That functional gives this crystal a direct gap of only 0.27 eV, so the permittivity is a rough one, from a coarse k-mesh that avoids the points of high symmetry.", "Aligned by the mean electrostatic potential, HSE06's valence-band top lies 0.43 eV below r²SCAN+rVV10's, and its conduction-band bottom 0.14 eV above r²SCAN+rVV10's, whose gap is 0.14 eV with the supercell's settings. Spin–orbit coupling is left out, and may narrow that gap by up to a few tenths of an eV. Unless it is said below, a deep level stays put while those edges move, so its depth changes by that edge's shift.", "At a charge of 0, one Hg atom nearby moves 1.5 Å towards the site, and then has 1 Si at 2.57 Å and 2 Te at 3.03 Å. At a charge of −2, one Hg atom nearby moves 2.3 Å, into the empty site, and then has 2 Cu at 2.65 to 2.73 Å and 1 Si at 2.79 Å.", "These energies put the crystal 23 meV per atom above its competing phases of other formulas, which is within the functional's error, so it is taken as level with them, which narrows the chemical potentials' range or fixes them.", "The following capture's numbers are only for information, and aren't settled, since the energy of one of its two charges isn't. At a charge of −2 the defect can capture a hole from the valence-band top, which frees 0.38 eV. The atoms then move, by 4.0 amu^½ Å in mass-weighted distance, and give 0.11 eV to phonons, so the emission peaks at 0.27 eV. Of that relaxation, 0.03 eV is the correction for the cell's size, mostly for the ions' polarisation beyond it. The motion and its forces are only those within the cell. By the forces that set off that motion, the phonons' mean energy is 16 meV, and so the Huang–Rhys factor is 7.1. That makes the band 0.10 eV wide at half its height in the cold, and 0.18 eV at 300 K. The two states' parabolas cross 0.16 eV up, which is the classical barrier to capture without light. Any error in HSE06's gap passes into these energies. This capture is at the level (−1/−2), 0.38 eV above the valence-band top and 0.32 eV below the conduction-band bottom. That isn't among the levels above, since the state at a charge of −1 seems to miss being stable by 0.25 eV (which isn't settled) where it comes nearest. In that state, with one unpaired electron and 38% of the atoms' spin on one Si, one Hg and one Te, one Hg atom nearby moves 2.4 Å, into the empty site, and then has 2 Cu at 2.70 to 2.75 Å and 1 Si at 2.71 Å.", "This method gives each carrier all of its band edge's move from r²SCAN to HSE06, or none of it, though a carrier may really take a part. Carriers in a wide orbital are given all of it, which raises the calculated state by 0.4 eV at a charge of −1, and may be too much. So the energy at a charge of −1 turns on that, and isn't settled. That leaves the list of stable charges and the level (0/−2) unsettled.", "These numbers aren't settled, and are only for information. The charges that came out stable are 0 and −2. With the Fermi level at the valence-band top, the formation energy came out at 2.45 eV at a charge of −1. Counted from the valence-band top, the runs put the level (0/−2) at 0.63 eV.", "At a charge of −2 it has in effect become Hg on Se's site beside a vacancy of Hg. No barrier to that change was calculated, so a plain vacancy may persist, with other levels. Only the nearest neighbours are listed, so longer bonds may be left out."]}, "run_times": {"this_property": ["Our DFT code, r²SCAN single point, 2 runs (8 atoms): 12 s (48 k-points) and 28 s (200 k-points) on 4 vCPUs (AMD EPYC).", "Our DFT code, r²SCAN single point with band energies (8 atoms, 5×5×5 k-mesh, bands at 172 k-points): 15 s on 16 vCPUs (AMD EPYC).", "Our DFT code, r²SCAN single point with band energies, 3 runs (8 atoms): from 11 s (100 k-points, bands at 4 k-points) to 20 s (5×5×5 k-mesh, bands at 5 k-points) on 4 vCPUs, summing to 51 s.", "Our DFT code, HSE06 single point with band energies, 2 runs (8 atoms, 75 k-points): 2.1 min (bands at 2 k-points) and 2.1 min (bands at 5 k-points) on 16 vCPUs (AMD EPYC).", "Our DFT code, HSE06 single point (8 atoms, 75 k-points): 81 s on 16 vCPUs (AMD EPYC).", "Our DFT code, r²SCAN DFPT permittivity and Born charges with their ground state (8 atoms, 45 k-points): 13 min on 4 vCPUs (Intel Xeon 6975P-C).", "Our DFT code, r²SCAN DFPT Γ-point phonons with their ground state (8 atoms, 45 k-points): 39 min on 4 vCPUs (AMD EPYC 9R45).", "pydefect, finite-size charge corrections, 14 runs: 2 to 3 s each on 4 vCPUs (AMD EPYC), summing to 30 s.", "Its runs, timed or not, include those on the perfect crystal, and any on an element, but not those behind its hull of competing phases."]}}